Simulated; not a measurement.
{"formula": "AgGaSe2", "space_group": "I-42d", "property": "surface energy and band edges", "of": {"face": "(1 0 1)", "terminations": ["Ag, with Se at 0.66 Å beneath it as cut", "Se, with Ga at 0.49 Å beneath it as cut"]}, "method": {"name": "r²SCAN on a slab, with HSE06 for the band edges that are marked so", "program": "dft", "known_error": "In our tests on ten faces, ionisation energies were on average 0.4 eV off in HSE06 and 0.8 in r²SCAN, and up to 1.1 and 1.7 too low (MgO), and seven faces' affinities 0.3 and 0.4 eV off on average, and up to 0.9 and 1.2; the surface energy is untested."}, "notes": ["The cut breaks 8.0 Ag–Se (2.65 Å) and 2.7 Ga–Se (2.42 Å) bonds per nm², for the two new faces together.", "The slab's two sides differ, so its energy and stress are their means, and any pair of numbers is in the order of the terminations.", "The slab is bare and stoichiometric. A learned potential (PET-OMat) chose its cut and starting positions, from which r²SCAN relaxed it, with its middle held. A reconstruction may have been missed.", "The remaining notes are on the crystal's structure and ground state.", "r²SCAN puts Cu's and Ag's filled d levels too high, so such a compound's gap is typically 0.6 to 1.1 eV too narrow, and can close."], "caution": "Some of these results are doubtful; see the notes after them.", "values": {"mean_surface_energy_J_per_m2": 0.36, "ionisation_energy_eV": [5.46, 5.71], "electron_affinity_eV": [4.62, 4.87], "ionisation_energy_hse06_eV": [5.81, 6.08], "electron_affinity_hse06_eV": [4.4, 4.68], "mean_tensile_surface_stress_averaged_over_directions_N_per_m": 0.0, "outer_atoms_move_out_from_slab_middle_A": [{"Ag": -0.92}, {"Se": -0.1}]}, "structure": {"cell": {"a": 6.016, "c": 10.995}, "sites": [["Ag", "4a", 0, 0, 0], ["Ga", "4b", 0, 0, 0.5], ["Se", "8d", 0.2823, 0.25, 0.125]], "relaxed_in": "r²SCAN", "starting_structure": "a measured one from the Crystallography Open Database", "slab": {"atoms": 32, "thickness_A": 21.1, "surface_cell": {"a": 6.02, "b": 6.95, "gamma": 115.6}}}, "ground_state": {"method": "r²SCAN", "program": "dft", "energy_above_hull_meV_per_atom": 0, "magnetic_order": "none"}, "notes_on_the_results": {"notes": ["Relaxing forms new Ag–Ag bonds of 2.87 Å.", "It moves Ag atoms by up to 1.1 Å, so the values are of a face that has rearranged, and may no longer end as it was cut."]}, "run_times": {"this_property": ["The learned potential PET-OMat, first guess at the structure, which DFT may not use (8 atoms): 9 s on 4 vCPUs (AMD EPYC).", "The learned potential PET-OMat, screening and relaxations of candidate slabs, 3 runs (at most 128 atoms): from 45 s (1 face) to 5.0 min (13 faces) on 16 vCPUs, summing to 7.1 min.", "r²SCAN relaxation in a fixed cell, 6 runs (cell with vacuum): from 1.9 min (24 atoms, 16 k-points, 3 steps) to 12 min (72 atoms, 8 k-points, 4 steps) on 16 vCPUs, summing to 33 min.", "r²SCAN single point, 8 runs (cell with vacuum): from 32 s (24 atoms, 25 k-points) to 5.8 min (72 atoms, 10 k-points) on 16 vCPUs, summing to 15 min.", "r²SCAN single point, 5 runs: from 23 s (8 atoms, 175 k-points) to 2.2 min (24 atoms, 9 k-points, cell with vacuum) on 4 vCPUs (AMD EPYC), summing to 5.5 min.", "r²SCAN single point with band energies, 3 runs (cell with vacuum): from 90 s (32 atoms, 25 k-points, bands at 20 k-points) to 12 min (72 atoms, 10 k-points, bands at 14 k-points) on 16 vCPUs (AMD EPYC), summing to 21 min.", "r²SCAN single point with band energies, 2 runs (8 atoms, bands at 1 k-point): 8 s (75 k-points) and 10 s (5×5×5 k-mesh) on 4 vCPUs (AMD EPYC).", "HSE06 single point with band energies (8 atoms, 75 k-points, bands at 2 k-points): 69 s on 16 vCPUs (AMD EPYC).", "HSE06 single point, 2 runs (24 atoms, 9 k-points, cell with vacuum): 4.0 to 5.1 min each on 16 vCPUs (AMD EPYC).", "HSE06 single point (48 atoms, 3 k-points, cell with vacuum): 13 min on 32 vCPUs (AMD EPYC).", "Together these used 30 vCPU-hours.", "These runs were for 3 cuts of its faces together."]}}